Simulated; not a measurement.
{"formula": "Na3BP2", "space_group": "P2_1/c", "property": "point defect", "of": {"defect": "Si on B's site"}, "method": {"name": "DD-RSH-CAM supercell at one k-point, with the atoms held where r²SCAN left them after a search in PBEsol, and corrected for its size", "program": "VASP 6.6.1, with our DFT code for the band gap and the permittivities, and pydefect 0.10.1 for the correction", "known_error": "Seventeen donors' levels were 0.19 eV from measured ones on average, but the six deeper than 0.1 eV were 0.4 off and the worst 1.7."}, "notes": ["Charges from +1 to −3 were calculated, in a supercell of 72 atoms whose images lie 11.6 Å apart. There, at one mean-value k-point, away from Γ, VASP relaxed 17 defect structures with PBEsol, and then, with r²SCAN, the best at each charge that the defect held. A relaxation stops, often at its first step in the second functional, once it is predicted to gain under 4 meV more in the first or 8 meV in the second, and that gain is counted. One that runs out of steps may have up to 50 meV left. The size correction (after Kumagai and Oba) uses a static permittivity of 7.0 to 12.3 by axis.", "Only the nearest neighbours are listed, so longer bonds may be left out.", "The remaining notes are on the crystal's structure and ground state.", "The gap in r²SCAN is typically 20 to 30% too narrow, by our tests."], "caution": "Some of these results are doubtful; see the notes after them.", "structure": {"cell": {"a": 6.97, "b": 9.227, "c": 9.112, "beta": 110.91}, "sites": [["Na", "4e", 0.2226, 0.0258, 0.3898], ["Na", "4e", 0.2417, 0.0676, 0.9761], ["Na", "4e", 0.2628, 0.7144, 0.1823], ["B", "4e", 0.226, 0.1715, 0.6821], ["P", "4e", 0.002, 0.7241, 0.3644], ["P", "4e", 0.4475, 0.0605, 0.732]], "relaxed_in": "r²SCAN", "starting_structure": "a measured one from the Crystallography Open Database"}, "values": {"host_band_gap_eV": 3.27, "stable_charges": [1, 0, -1, -2], "transition_levels": [{"charges": "+1/0", "above_valence_band_eV": 1.35, "below_conduction_band_eV": 1.92}, {"charges": "0/-1", "above_valence_band_eV": 1.9, "below_conduction_band_eV": 1.37}, {"charges": "-1/-2", "above_valence_band_eV": 3.15, "below_conduction_band_eV": 0.12}]}, "ground_state": {"method": "r²SCAN", "program": "our DFT code", "energy_above_hull_meV_per_atom": 6, "magnetic_order": "none"}, "notes_on_the_results": {"notes": ["VASP then ran DD-RSH-CAM on five of the defect's structures and on the perfect cell, with the atoms held. Those are the states that were stable in r²SCAN or might become so, and the hybrid hasn't tested any other charge. The valence-band top is the perfect cell's highest level, moved by r²SCAN's step from its k-point to the true top, and the gap of 3.3 eV is DD-RSH-CAM's by our DFT code. DD-RSH-CAM's share of exact exchange falls from 100% at short range to 22% at long range, which is the inverse of the crystal's electronic permittivity, and is half way between at 0.4 Å.", "As the Fermi level rises through the gap, the defect's charge goes from +1 to 0, then −1, then −2. (+1/0) lies 1.35 eV above the valence-band top and 1.92 eV below the conduction-band bottom. (0/−1) lies 1.90 eV above the valence-band top and 1.37 eV below the conduction-band bottom. (−1/−2) lies 3.15 eV above the valence-band top and 0.12 eV below the conduction-band bottom.", "Counting from the valence-band top, the study from r²SCAN's energies, in HSE06's gap of 2.6 eV, has (+1/0) at 0.92 eV; (0/−1) at 1.53 eV. That puts (+1/0) 1.68 eV and (0/−1) 1.08 eV below HSE06's conduction-band bottom.", "At a charge of +1, it has 2 P at 2.02 Å, where B had 2 P at 1.77 Å. At a charge of 0, with one unpaired electron and 87% of the atoms' spin on one Si and two P, it has 2 P at 2.11 Å, where B had 2 P at 1.77 Å, and lies 0.5 Å off the site. At a charge of −1, it has 2 P at 2.17 Å, where B had 2 P at 1.77 Å, and lies 0.7 Å off the site. At a charge of −2, with one unpaired electron and 65% of the atoms' spin on one Si and one P, it has 2 P at 2.21 to 2.27 Å, where B had 2 P at 1.77 Å, and lies 0.7 Å off the site, and one P atom has moved 0.7 Å off its site.", "That near the conduction-band bottom, and at so high a charge, (−1/−2) may not lie in the gap at all, given the error of the correction for the cell's size.", "In the study in r²SCAN, the last electron at a charge of −2 is bound hardly more deeply, if at all, than one that traps itself in the perfect crystal, which gains perhaps 0.22 eV with its self-interaction avoided. So it may belong or pass to the host, and that charge may not be stable.", "The remaining notes are on the crystal's structure and ground state.", "An estimate puts this formula's other structure higher. It rests on a stored DFT result in our DFT code's r²SCAN+rVV10, shifted by a fit to the scale of our DFT code's r²SCAN. Only the shift depends on a structure that a learned potential relaxed."]}, "run_times": {"this_property": ["Our DFT code, r²SCAN DFPT permittivity and Born charges with their ground state (24 atoms, 24 k-points, further k-points of its own for the field's response): 5 s on one H100 GPU.", "Our DFT code, RPA@r²SCAN dielectric matrix at one q-point with its ground state (24 atoms, 2 k-points, 2,284 empty bands, 100 eV screening cutoff): 3.9 min on 16 vCPUs (Intel Xeon).", "Our DFT code, DD-RSH-CAM single point (24 atoms, 20 k-points): 2.9 min on 32 vCPUs (Intel Xeon).", "Our DFT code, DD-RSH-CAM's screened stand-in single point with band energies (24 atoms, 20 k-points, bands at 4 k-points): 4.1 min on 32 vCPUs (Intel Xeon).", "Our DFT code, r²SCAN single point (24 atoms, 20 k-points): 23 s on 4 vCPUs (AMD EPYC 7R43).", "Our DFT code, HSE06 single point with band energies (24 atoms, 20 k-points, bands at 4 k-points): 3.0 min on 32 vCPUs (Intel Xeon).", "Our DFT code, r²SCAN single point with band energies (24 atoms, 40 k-points, bands at 4 k-points): 9 s on 16 vCPUs (AMD EPYC).", "Our DFT code, r²SCAN DFPT Γ-point phonons, permittivity and Born charges with their ground state (24 atoms, 24 k-points, further k-points of its own for the field's response): 60 s on 16 vCPUs (AMD EPYC).", "pydefect, finite-size charge corrections, 22 runs: 2 to 3 s each on 4 vCPUs, summing to 47 s.", "Its runs, timed or not, include those on the perfect crystal, and the semilocal search for the defect's structures."]}}